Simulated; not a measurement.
{"formula": "Na2ICl", "space_group": "R-3m", "property": "refractive index and optical absorption", "method": {"name": "r²SCAN+rVV10 by independent particles, moved to HSE06's gap, without excitons, local fields, phonons or spin–orbit coupling", "program": "dft", "known_error": "In our tests on 54 crystals with direct gaps over 1.2 eV, it missed the refractive index measured below the gap by 3% on average, while Abbe numbers were about a quarter too high, and absorption near the edge was often only half the measured."}, "notes": ["If p, d or f levels of I form a band edge, spin–orbit coupling mixes them, which can shrink the spread between polarisations.", "The onsets rest on HSE06's gap, which is too narrow in such halides, and leave out excitons, which lower a real edge and so take back part of that error. In our tests on five, that gap lay from 1.5 eV under the measured edge of absorption to 0.3 above it.", "The remaining notes are on the crystal's structure and ground state.", "The gap of a halide in r²SCAN+rVV10 is typically 25 to 35% too narrow, by our tests.", "With spin–orbit coupling a gap in r²SCAN+rVV10 is usually too narrow, so it needn't be nearer the real one than the gap without."], "caution": "Some of these results are doubtful; see the notes after them.", "values": {"refractive_index_at_long_wavelengths": 1.75, "electronic_permittivity": 3.06, "refractive_index_at_589_nm": 1.78, "birefringence_at_long_wavelengths": 0.001, "birefringence_at_589_nm": 0.001, "abbe_number": 31, "onset_of_direct_absorption_at_1_per_μm_eV": 4.56, "onset_above_band_gap_eV": 0.3, "onset_of_direct_absorption_at_10_per_μm_eV": 6.43, "direct_absorption_at_589_nm_per_μm": 0, "efficiency_of_an_ideal_solar_cell_0.5_μm_thick_by_direct_absorption_percent": 0.0}, "structure": {"cell": {"a": 4.248, "c": 20.729}, "sites": [["Na", "6c", 0, 0, 0.2393], ["I", "3a", 0, 0, 0], ["Cl", "3b", 0, 0, 0.5]], "relaxed_in": "r²SCAN+rVV10", "starting_structure": "a calculated one from the Alexandria database"}, "ground_state": {"method": "r²SCAN+rVV10", "program": "dft", "energy_above_hull_meV_per_atom": 36, "magnetic_order": "none"}, "notes_on_the_results": {"notes": ["Every transition is moved up by 0.44 eV, which makes the least direct gap 4.26 eV, as in HSE06. That is also its band gap.", "The transition across r²SCAN+rVV10's least direct gap, at Γ, is allowed: its Kane energy 2|p|²/m is 1.42 eV, as a mean over polarisations (2.1 across c and 0.00 along c). That is summed over the 2 transitions within about 0.03 eV of the lowest.", "Direct absorption that is under 1 per μm, but can still matter in a thick piece, begins at the least direct gap of 4.26 eV.", "Some polarisation reaches 1 per μm at 4.37 eV, and at 5.26 eV all of them do, a spread of 0.89 eV. By axis, it is first reached at 4.37 eV across c and 5.26 eV along c.", "Up to 11 eV, the mean ε₂, smoothed by 0.1 eV, has peaks of 6.2 at 7.7 eV and 5.3 at 9.4 eV.", "Spin–orbit coupling, which is left out, narrows the least direct gap by 0.37 eV, and may move the onsets by as much."]}, "run_times": {"this_property": ["HSE06 single point with band energies (4 atoms, 49 k-points, bands at 1 k-point): 7 s on 16 vCPUs (Intel Xeon).", "r²SCAN+rVV10 single point with independent-particle optics (4 atoms, 196 k-points, 42 bands, k·p interpolation between the k-points): 25 s on 4 vCPUs (Intel Xeon).", "r²SCAN+rVV10 single point with independent-particle optics (4 atoms, 196 k-points, 1 k-point for the optics, 11 empty bands): 7 s on 4 vCPUs (AMD EPYC).", "Together these used 4.0 vCPU-minutes."]}}